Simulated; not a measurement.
{"step": "CHCCCHCCHO* + O* → CHCCCHCCO* + OH*", "face": "Ir(100)", "about": "Part of a network of reactions for the thermal atomic layer deposition of Ir on itself. The slab was cut from the crystal at rev-vdW-DF2's lattice (a = 3.859 Å), and is 7.7 Å thick, with its lowest 60% of atoms held. In rev-vdW-DF2 its surface energy is 22% above that of the lowest face that was tried, (111). In rev-vdW-DF2's tests of this slab with Cl, CO and an adatom, a finer k-mesh than the energies' moved an energy of adsorption by up to 0.009 eV (0.5%), a wider cell (where the site was the same) by 0.02 eV (0.9%), and more held layers by 0.06 eV (3.3%), where the percentages are of those energies' mean size. This face is as it was cut. A real clean Ir(100) takes on a denser, nearly hexagonal top layer, which many adsorbates undo, and which wasn't calculated.", "method": "Plane-wave PAW DFT in our DFT code. rev-vdW-DF2 made the structures and vibrations, from starts that learned potentials proposed, and r²SCAN+rVV10, optB88-vdW and RPBE are single points on those structures. optB88-vdW is close kin to rev-vdW-DF2, so their agreement shows little, and RPBE has no dispersion, so it binds large fragments too weakly. A star marks what is adsorbed. Each fragment is alone in its cell on a clean face, where a film that grows is crowded and rough. Energies are electronic, with no zero-point energy unless they say so. The slab is Ir80, with its lowest 48 atoms held, in a cell of 1.19 nm² by 25 Å, with a dipole correction. Its k-mesh is 2×2 shifted for structures and 3×3 shifted for energies, which are extrapolated from a Gaussian smearing of 0.2 eV. Each energy had a search for lower electronic states. rev-vdW-DF2's also tested for a magnet, and the other methods have spin only where it found one. Wavenumbers are with the slab held still, so by the reduced mass the stretch of a bond to one of its atoms is too low, by up to about half where that atom is much the lighter. Reactants and products are each at their lowest found, and apart, from runs that aren't among those timed here. Atoms count as bonded within 1.22 times the sum of their covalent radii plus 0.1 Å, and hollows of different stacking aren't told apart.", "search": "The learned potential PET-MAD began 18 scans and 40 guesses with the bonds half made, and refined the lowest, which it also tried at 24 other places. Another learned potential climbed from 32 copies of the lowest tops. DFT tried 4 of the lowest paths, and a lower one may exist. Moves between sites and conformers are taken to be faster than the step. One calculator jumped between all these structures, which is the likely cause of any warning on its trajectory's energy.", "known_errors": ["Against 15 barriers of small molecules on Ru, Rh, Ir and NiAl, derived from measurements (three are those of functionals that match molecular beams, one of them RPBE), the mean absolute error was 0.41 eV (46% of the mean size) in rev-vdW-DF2, 0.50 (55%) in r²SCAN+rVV10, 0.35 (39%) in optB88-vdW and 0.16 (18%) in RPBE. On average rev-vdW-DF2 put the 7 from the gas 0.56 eV (77%) too low, the 5 splittings on the surface 0.29 eV (31%) too low and the 3 recombinations 0.28 eV (22%) too high. In rev-vdW-DF2, 29 differences between them of over 0.2 eV (0.87 on average) were 58% off, and 86% had the right sign. So rev-vdW-DF2 missed our pass mark (0.2 eV and 25%, with differences under 50% off and 85% right in sign). RPBE met it. Trends between faces are barely tested. No measured case had a halogen, a precursor or a large ligand, or was on Mo or a silicide.", "A random 162 steps were searched again on PET-MAD alone, about three times as hard and from another seed. In rev-vdW-DF2 its top was over 0.1 eV lower (about 14% of a typical barrier) in 24, and that much higher in 11. Only 10 of the lower ones were converged saddles that lead to the products, and those were at most 0.5 eV lower.", "As a test of the program alone, VASP made r²SCAN+rVV10 single points on the same structures for 1099 steps of smaller fragments without spin. Its barriers differed from our DFT code's by a mean 0.004 eV (0.6% of their mean size), and by at most 0.03."], "outcome": "The top is a saddle that was converged on DFT's forces, with a negative curvature along its mode. DFT relaxations from its two sides gave the structures before and after it. Those could stop at 0.05 eV/Å, so either may be a shelf and no true minimum.", "top_above_the_reactants_eV": {"rev-vdW-DF2": 1.59, "r²SCAN+rVV10": 1.85, "optB88-vdW": 1.59, "RPBE": 1.34, "range": "0.51 eV, 32% of their mean size (0.26 eV without RPBE)"}, "reaction_energy_eV": {"rev-vdW-DF2": -0.12, "r²SCAN+rVV10": -0.01, "optB88-vdW": -0.1, "RPBE": -0.4, "range": "0.39 eV, 248% of their mean size (0.11 eV without RPBE)", "signs": "too near zero to tell"}, "rates": {"about": "By transition-state theory, at kT/h over the highest in free energy of the top and the two sides, with no tunnelling, diffusion or count of equivalent paths. Where two fragments meet, a constant is per site, and is to be multiplied by both coverages. The adsorbate's atoms vibrate harmonically on a rigid slab, with imaginary modes and those under 50 cm⁻¹ raised to that, which understates the entropy of what is loosely bound.", "°C": [200, 300, 400], "forward": {"rev-vdW-DF2_zero_point_change_to_the_top_eV": -0.16, "rev-vdW-DF2_prefactor_over_the_top_at_300_°C_per_s": "4.8e+13", "log10_rate_constant_per_s": {"rev-vdW-DF2": [-1.6, 1.1, 3.1], "r²SCAN+rVV10": [-4.4, -1.1, 1.1], "optB88-vdW": [-1.6, 1.2, 3.1], "RPBE": [1.0, 3.3, 4.9], "range": [5.4, 4.4, 3.8], "range_without_RPBE": [2.8, 2.3, 2.0]}}, "backward": {"rev-vdW-DF2_zero_point_change_to_the_top_eV": -0.14, "rev-vdW-DF2_prefactor_over_the_top_at_300_°C_per_s": "1.0e+13", "log10_rate_constant_per_s": {"rev-vdW-DF2": [-3.8, -0.8, 1.3], "r²SCAN+rVV10": [-5.3, -2.1, 0.2], "optB88-vdW": [-3.5, -0.6, 1.4], "RPBE": [-4.1, -1.1, 1.0], "range": [1.8, 1.5, 1.2], "range_without_RPBE": [1.8, 1.5, 1.2]}}}, "in_rev-vdW-DF2": {"apart": {"CHCCCHCCHO*": "C to 2 Ir (×4); C to 1 Ir (×2); O to 2 Ir", "O*": "O to 2 Ir", "CHCCCHCCO*": "C to 2 Ir (×4); C to 1 Ir (×2)", "OH*": "O to 2 Ir"}, "along_the_path": {"before": {"eV_against_the_top_on_the_structures_mesh": -0.58, "parting_C8–H9_Å": 1.1, "forming_H9–O11_Å": 1.94, "bonded": "C to 2 Ir (×4); C to 1 Ir; O to 2 Ir"}, "top": {"eV_against_the_top_on_the_structures_mesh": 0.0, "parting_C8–H9_Å": 1.38, "forming_H9–O11_Å": 1.15, "bonded": "C to 2 Ir (×4); C to 1 Ir; O to 2 Ir"}, "after": {"eV_against_the_top_on_the_structures_mesh": -1.03, "parting_C8–H9_Å": 2.06, "forming_H9–O11_Å": 0.98, "bonded": "C to 2 Ir (×4); C to 1 Ir (×2); O to 2 Ir"}}, "at_the_top": {"bonds_to_the_slab_Å": {"C1–Ir(s)": [2.12, 2.12], "C3–Ir(s)": [2.23, 2.25], "C4–Ir(s)": [2.0, 2.16], "C5–Ir(s)": [2.25], "C7–Ir(s)": [2.08, 2.16], "O11–Ir(s)": [2.02, 2.03]}, "own_bonds_Å": {"C1–C3": 1.34, "C3–C4": 1.4, "C4–C5": 1.42, "C5–C7": 1.49, "C7–C8": 1.44, "C8–H9": 1.38, "C8–O10": 1.2, "H9–O11": 1.15}, "bader_charge_e": -1.17, "bader_charges_e": {"C1": -0.12, "C3": -0.27, "C4": -0.16, "C5": -0.03, "C7": -0.21, "C8": 0.83, "O10": -1.0, "O11": -0.85}, "work_function_eV": {"clean": 5.81, "with_it": 5.46}, "d_band_centre_of_the_bonded_atoms_when_clean_eV": -2.02, "largest_move_of_a_slab_atom_Å": 0.15, "wavenumbers_cm-1": "1023i 35 135 196 245 275 294 321 337 346 375 405 421 455 471 529 557 575 747 813 831 857 919 941 1012 1120 1172 1195 1334 1634 1740 3041 3139", "structure_Å": "C1 0.00 0.00 1.72; H2 -0.67 -0.01 2.58; C3 1.32 -0.02 1.47; C4 2.71 -0.16 1.46; C5 3.80 0.58 1.97; H6 3.70 1.24 2.84; C7 5.17 0.13 1.61; C8 6.09 -0.11 2.70; H9 7.34 -0.06 2.14; O10 6.00 -0.30 3.88; O11 8.30 0.00 1.49; Ir(s) 0.18 -1.39 0.13; Ir(s) 0.18 1.38 0.13; Ir(s) 2.94 -1.52 0.01; Ir(s) 2.98 1.48 0.08; Ir(s) 5.61 -1.36 0.10; Ir(s) 5.66 1.39 0.03; Ir(s) 8.36 -1.46 0.07; Ir(s) 8.38 1.44 0.07"}}, "run_times": ["a search for a fragment's poses with the learned potential PET-MAD (90 atoms): 672 s on 16 vCPUs (AMD EPYC).", "a search for a step's saddles with the learned potential PET-MAD (91 atoms): 1,936 s on 16 vCPUs (Intel Xeon).", "rev-vdW-DF2 search for a saddle and its ends in our DFT code, with the learned potential PET-MAD choosing the steps, 2 runs (91 atoms): 814 to 1,161 s each on 16 vCPUs (AMD EPYC).", "rev-vdW-DF2 relaxation of a slab in our DFT code (80 atoms): 58 s on 16 vCPUs (Intel Xeon).", "rev-vdW-DF2 single point on a slab in our DFT code, with a search for lower electronic states, 3 runs (80 to 91 atoms): 29 to 641 s each on 16 vCPUs (AMD EPYC).", "r²SCAN+rVV10 single point on a slab in our DFT code, with a search for lower electronic states, 2 runs (80 to 91 atoms): 193 to 446 s each on 16 vCPUs (AMD EPYC, Intel Xeon).", "optB88-vdW single point on a slab in our DFT code, with a search for lower electronic states, 2 runs (80 to 91 atoms): 49 to 97 s each on 16 vCPUs (AMD EPYC, Intel Xeon).", "RPBE single point on a slab in our DFT code, with a search for lower electronic states, 2 runs (80 to 91 atoms): 56 to 119 s each on 16 vCPUs (AMD EPYC, Intel Xeon).", "searches for saddles and their ends with a learned potential, and not DFT (91 atoms): 26 s on one shared H100.", "rev-vdW-DF2 force constants of an adsorbate by finite differences in our DFT code, 2 runs (91 atoms): 767 to 1,531 s each on 16 vCPUs (AMD EPYC, Intel Xeon)."]}